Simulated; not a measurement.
{"formula": "SrPt2S4", "space_group": "P2_1/m", "property": "relaxed structure and formation energy", "method": {"name": "r²SCAN", "program": "our DFT code", "known_error": "On compounds other than oxides and halides in our tests, it missed measured formation enthalpies by 0.06 eV per atom and volumes by 1.6% on average. Its competing phases and elements may have used any of our builds. Put on one zero, their energies agreed within 0.13 meV per atom in nine of ten, but about one magnetic run in fifty ended in another state."}, "notes": ["A learned potential took the relaxation's first steps, and DFT finished it. No distortion of lower symmetry was looked for, except any that an order of spins or orbitals brings, so the crystal may be unstable against one.", "The values with spin–orbit coupling rest on a further run, with no atom moved. All the others leave it out. In our tests on six compounds, our DFT code and VASP differed by 0.01 eV per atom on average in the coupling's effect on the formation energy.", "The hull is built from a list of measured and predicted phases of these elements, in the same method. Most of those were relaxed by a learned potential and then loosely by DFT, which in a few left the potential's cell as it was.", "In our tests the cohesive energies of 22 transition metals missed by 0.4 eV per atom on average, and a compound carries its elements' errors in proportion.", "A label such as Pt1 counts that element's sites, in the structure's order.", "The formation energy is relative to fcc Sr (ferromagnetic in r²SCAN, unlike the real metal; the moments lower that metal by about 8 meV per Sr atom), fcc Pt and orthorhombic S₈.", "Our list of phases has no other structure of this formula, so none was compared.", "The gap in r²SCAN is typically 20 to 30% too narrow, by our tests."], "values": {"formation_energy_eV_per_atom": -0.973, "energy_above_hull_meV_per_atom": 80, "cohesive_energy_eV_per_atom": 4.54, "band_gap_eV": 1.33, "gap_is_direct": false, "least_direct_gap_eV": 1.54, "density_g_per_cm3": 6.67, "volume_Å3_per_atom": 21.54, "magnetic_order": "none", "formation_energy_with_spin_orbit_eV_per_atom": -0.954, "band_gap_with_spin_orbit_eV": 1.34, "least_direct_gap_with_spin_orbit_eV": 1.43, "dimensions_of_bonding": 3, "is_polar": false, "nearest_neighbours_Å": {"S–S": 2.09, "Pt–S": 2.32, "Sr–S": 3.01}, "neighbours": {"Sr": "9 S at 3.01 to 3.50 Å and 1 Pt at 3.27 Å [2 more S at 4.19 Å]", "Pt1": "4 S at 2.33 Å [PtS₄ square]", "Pt2": "6 S (4 at 2.32 to 2.33 and 2 at 3.17 to 3.30 Å) and 1 Sr at 3.27 Å [PtS₄ square, angles 85 to 99°]", "S1": "1 S at 2.09 Å, 3 Pt (2 at 2.33 and 1 at 3.17 Å) and 1 Sr at 3.01 Å", "S2": "1 S at 2.09 Å, 1 Pt at 3.30 Å and 4 Sr (1 at 3.33, 1 at 3.42 and 2 at 3.50 Å)", "S3": "3 Pt (1 at 2.32 and 2 at 2.33 Å) and 2 Sr at 3.10 and 3.31 Å"}, "shortest_distances_of_other_pairs_Å": {"Pt–Pt": 3.44}, "lowest_mixture_of_other_formulas": [{"formula": "PtS2", "space_group": "P-3m1", "share_of_atoms": 0.429, "formation_energy_eV_per_atom": -0.45, "structure_is_from": "the Materials Project"}, {"formula": "PtS", "space_group": "P4_2/mmc", "share_of_atoms": 0.286, "formation_energy_eV_per_atom": -0.546, "structure_is_from": "the Materials Project"}, {"formula": "SrS", "space_group": "Fm-3m", "share_of_atoms": 0.286, "formation_energy_eV_per_atom": -2.464, "structure_is_from": "the Materials Project"}], "energy_above_that_mixture_meV_per_atom": 80}, "structure": {"cell": {"a": 6.748, "b": 6.879, "c": 6.829, "beta": 107.94}, "sites": [["Sr", "2e", 0.294, 0.25, 0.5018], ["Pt", "2a", 0, 0, 0], ["Pt", "2e", 0.5105, 0.25, 0.0013], ["S", "2e", 0.0232, 0.25, 0.7789], ["S", "2e", 0.7966, 0.25, 0.4902], ["S", "4f", 0.3602, 0.0075, 0.1449]], "relaxed_in": "r²SCAN", "before_relaxation": {"source": "a guess, made by putting other elements into a known structure and scaling its cell", "space_group": "P2_1/m", "cell": {"a": 6.644, "b": 6.7, "c": 7.161, "beta": 110.21}, "sites": [["Sr", "2e", 0.2832, 0.25, 0.4935], ["Pt", "2a", 0, 0, 0], ["Pt", "2e", 0.5168, 0.25, 0.0106], ["S", "2e", 0.0252, 0.25, 0.7884], ["S", "2e", 0.7952, 0.25, 0.5119], ["S", "4f", 0.3672, 0.0045, 0.1426]]}}, "notes_on_the_results": {"notes": ["Through its 9 S, Sr shares faces with 2 Sr and 2 Pt, edges with 2 Sr and 2 Pt, and corners with 4 Sr and 9 Pt. Through its 4 S, Pt1 shares edges with 2 Pt, and corners with 6 Sr and 4 Pt (Pt–S–Pt 95 to 106°). Through its 6 S, Pt2 shares faces with 2 Sr, edges with 2 Sr and 4 Pt, and corners with 3 Sr and 2 Pt (Pt–S–Pt 106°).", "No moments survive from a start with parallel spins.", "The band gap is indirect, from a point near k = (0.27, 0.34, 0.15) to the zone-boundary point k = (0.5, 0, −0.5). The least direct gap lies at the zone-boundary point k = (0.5, 0, −0.5). Here k is in the reciprocal axes of the conventional cell."]}, "run_times": {"relaxation_and_ground_state": ["The learned potential PET-MAD, first guess at the structure, which DFT may not use (14 atoms): 12 s on 4 vCPUs (AMD EPYC).", "Our DFT code, r²SCAN single point, 2 runs (14 atoms): 9 s (3×3×3 k-mesh) and 14 s (36 k-points, spin-polarised) on 4 vCPUs (AMD EPYC).", "Our DFT code, r²SCAN single point (14 atoms, 150 k-points): 25 s on 16 vCPUs (AMD EPYC).", "Our DFT code, r²SCAN relaxation (14 atoms, 36 k-points, 8 steps): 16 s on 16 vCPUs (AMD EPYC).", "Our DFT code, r²SCAN single point with band energies (14 atoms, 36 k-points, bands at 85 k-points): 11 s on 16 vCPUs (AMD EPYC).", "Our DFT code, r²SCAN single point with band energies, 2 runs (14 atoms, 36 k-points): 14 s (bands at 27 k-points) and 21 s (bands at 33 k-points) on 4 vCPUs (AMD EPYC).", "Our DFT code, r²SCAN+SOC single point with band energies (14 atoms, 3×3×3 k-mesh, bands at 15 k-points): 18 s on 16 vCPUs (AMD EPYC).", "Together these used 23 vCPU-minutes."]}}